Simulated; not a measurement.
{"material": "amorphous Sr₀.₈In₀.₂O₀.₆₇N₀.₂₉ on 4H-SiC", "family": "amorphous insulators on GaN and silicon carbide", "design": {"channel": "4H-SiC", "host": "Sr", "guest": "In", "share": 0.2, "nitrogen": 0.3}, "what": "one periodic stack of amorphous Sr₀.₈In₀.₂O₀.₆₇N₀.₂₉ and 4H-SiC(0001), with two interfaces", "formula": "In10Sr41C120H24N18O41Si120", "method": "Quenched from the melt with the learned potential PET-MAD, and partly relaxed in r²SCAN with the channel's inner planes held. The barriers use this stack's line-up, HSE06 edges for the channel, and dielectric-dependent PBE0 edges for the vibrating glass. The channel is two mirrored halves, whose backs are capped with hydrogen and face each other across a gap.", "check_against_measurements": {"summary": "Barriers for holes were compared with 18 photoemission values from three groups, mostly of simple oxides on GaN. A change of insulator within one group's values was 0.63 eV off, against 1.03 eV for predicting no change, but among the metal oxides alone it was hardly better than predicting no change. Barriers for electrons failed the same check (1.6 eV off, no better than no change), and oxynitrides, the interface's own dipole and the other properties are unchecked.", "properties": {"barrier for holes": {"bar": "missed, with an error in a change of 0.63 eV, where 0.5 was allowed and predicting no change gives 1.03", "least_change_taken_as_resolved": "0.65 eV"}}, "failed": {"barrier for electrons": "an error in a change of 1.63 eV, against a bar of 0.50 and 1.60 for predicting no change"}}, "known_limit": "Against 12 measured cases on GaN and SiC, ten of this method's conduction edges were within about 0.8 eV, as often high as low. MgO's was about 3 eV too low, and that of an oxide of Al and Ti 1.5 eV too high. So a change in the barrier for electrons between insulators was no better than predicting none.", "caveats": ["By our own rule, a cell is partly crystallised if its cations' strongest Bragg peak is over half a perfect crystal's. Glassy ones have 0.15 to 0.4 of it, and some lie between.", "The hybrid's gaps of these glasses can miss those of real films by about 2 eV either way. Silica's is 9.9 eV against a measured 8.9 (Afanas'ev and Stesmans, 2000), and MgO's barriers on GaN are 2.3 eV for holes and 0.1 for electrons, against a measured 1.2 and 2.8 (Supardan and colleagues, 2019)."], "quench_ps": 13.8, "partly_crystallised": false, "strongest_bragg_peak_of_the_cations": 0.241, "barriers_ev": {"electrons": null, "holes": null}, "r2scan_gap_at_one_k_point_ev": 0.135, "largest_force_left_ev_angstrom": 0.201, "structure_from_learned_potential": {"lattice_angstrom": [[9.228, 5.328, 0.0], [-9.228, 5.328, 0.0], [0.0, 0.0, 52.484]], "sites_fractional": [["Si", 0.9952, 0.4961, 0.5246], ["Si", 0.1758, 0.8367, 0.5249], ["Si", 0.9935, 0.0035, 0.5233], ["Si", 0.1649, 0.3314, 0.5235], ["Si", 0.3352, 0.6667, 0.5234], ["Si", 0.3349, 0.1705, 0.5229], ["Si", 0.5009, 0.5065, 0.5237], ["Si", 0.6657, 0.8568, 0.5183], ["Si", 0.5216, 0.0028, 0.5204], ["Si", 0.6655, 0.3355, 0.5229], ["Si", 0.8348, 0.6735, 0.5246], ["Si", 0.8103, 0.1453, 0.5195], ["C", 0.1659, 0.6645, 0.512], ["C", 0.3431, 0.0033, 0.512], ["C", 0.1663, 0.1661, 0.5105], ["C", 0.3317, 0.5003, 0.5108], ["C", 0.4909, 0.8281, 0.5075], ["C", 0.5006, 0.3389, 0.5108], ["C", 0.6683, 0.6786, 0.512], ["C", 0.8377, 0.0017, 0.5065], ["C", 0.6661, 0.1755, 0.5076], ["C", 0.8325, 0.5044, 0.5114], ["C", 0.0052, 0.8374, 0.5122], ["C", 0.9907, 0.3251, 0.5121], ["Si", 0.1662, 0.6663, 0.4753], ["Si", 0.3352, 0.0004, 0.475], ["Si", 0.1665, 0.1665, 0.4748], ["Si", 0.333, 0.4999, 0.4748], ["Si", 0.4974, 0.8316, 0.4728], ["Si", 0.4998, 0.3343, 0.4748], ["Si", 0.6673, 0.6689, 0.4749], ["Si", 0.835, 0.0004, 0.4722], ["Si", 0.6664, 0.1687, 0.4729], ["Si", 0.8335, 0.5012, 0.4751], ["Si", 0.0012, 0.8339, 0.4755], ["Si", 0.9979, 0.3316, 0.4751], ["C", 0.1667, 0.5, 0.4623], ["C", 0.3333, 0.8333, 0.4623], ["C", 0.1667, 1.0, 0.4623], ["C", 0.3333, 0.3333, 0.4623], ["C", 0.5, 0.6667, 0.4623], ["C", 0.5, 0.1667, 0.4623], ["C", 0.6667, 0.5, 0.4623], ["C", 0.8333, 0.8333, 0.4623], ["C", 0.6667, 1.0, 0.4623], ["C", 0.8333, 0.3333, 0.4623], ["C", 0.0, 0.6667, 0.4623], ["C", 0.0, 0.1667, 0.4623], ["Si", 0.1667, 0.5, 0.4262], ["Si", 0.3333, 0.8333, 0.4262], ["Si", 0.1667, 1.0, 0.4262], ["Si", 0.3333, 0.3333, 0.4262], ["Si", 0.5, 0.6667, 0.4262], ["Si", 0.5, 0.1667, 0.4262], ["Si", 0.6667, 0.5, 0.4262], ["Si", 0.8333, 0.8333, 0.4262], ["Si", 0.6667, 1.0, 0.4262], ["Si", 0.8333, 0.3333, 0.4262], ["Si", 0.0, 0.6667, 0.4262], ["Si", 0.0, 0.1667, 0.4262], ["C", 0.1667, 0.6667, 0.4142], ["C", 0.3333, 0.0, 0.4142], ["C", 0.1667, 0.1667, 0.4142], ["C", 0.3333, 0.5, 0.4142], ["C", 0.5, 0.8333, 0.4142], ["C", 0.5, 0.3333, 0.4142], ["C", 0.6667, 0.6667, 0.4142], ["C", 0.8333, 0.0, 0.4142], ["C", 0.6667, 0.1667, 0.4142], ["C", 0.8333, 0.5, 0.4142], ["C", 0.0, 0.8333, 0.4142], ["C", 0.0, 0.3333, 0.4142], ["Si", 0.1667, 0.6667, 0.3782], ["Si", 0.3333, 0.0, 0.3782], ["Si", 0.1667, 0.1667, 0.3782], ["Si", 0.3333, 0.5, 0.3782], ["Si", 0.5, 0.8333, 0.3782], ["Si", 0.5, 0.3333, 0.3782], ["Si", 0.6667, 0.6667, 0.3782], ["Si", 0.8333, 0.0, 0.3782], ["Si", 0.6667, 0.1667, 0.3782], ["Si", 0.8333, 0.5, 0.3782], ["Si", 0.0, 0.8333, 0.3782], ["Si", 0.0, 0.3333, 0.3782], ["C", 1.0, 0.5, 0.3663], ["C", 0.1667, 0.8333, 0.3663], ["C", 0.0, 0.0, 0.3663], ["C", 0.1667, 0.3333, 0.3663], ["C", 0.3333, 0.6667, 0.3663], ["C", 0.3333, 0.1667, 0.3663], ["C", 0.5, 0.5, 0.3663], ["C", 0.6667, 0.8333, 0.3663], ["C", 0.5, 1.0, 0.3663], ["C", 0.6667, 0.3333, 0.3663], ["C", 0.8333, 0.6667, 0.3663], ["C", 0.8333, 0.1667, 0.3663], ["Si", 1.0, 0.5, 0.3302], ["Si", 0.1667, 0.8333, 0.3302], ["Si", 0.0, 0.0, 0.3302], ["Si", 0.1667, 0.3333, 0.3302], ["Si", 0.3333, 0.6667, 0.3302], ["Si", 0.3333, 0.1667, 0.3302], ["Si", 0.5, 0.5, 0.3302], ["Si", 0.6667, 0.8333, 0.3302], ["Si", 0.5, 1.0, 0.3302], ["Si", 0.6667, 0.3333, 0.3302], ["Si", 0.8333, 0.6667, 0.3302], ["Si", 0.8333, 0.1667, 0.3302], ["C", 0.1667, 0.6667, 0.3182], ["C", 0.3333, 0.0, 0.3182], ["C", 0.1667, 0.1667, 0.3182], ["C", 0.3333, 0.5, 0.3182], ["C", 0.5, 0.8333, 0.3182], ["C", 0.5, 0.3333, 0.3182], ["C", 0.6667, 0.6667, 0.3182], ["C", 0.8333, 0.0, 0.3182], ["C", 0.6667, 0.1667, 0.3182], ["C", 0.8333, 0.5, 0.3182], ["C", 0.0, 0.8333, 0.3182], ["C", 0.0, 0.3333, 0.3182], ["H", 0.1667, 0.6667, 0.2978], ["H", 0.3333, 0.0, 0.2978], ["H", 0.1667, 0.1667, 0.2978], ["H", 0.3333, 0.5, 0.2978], ["H", 0.5, 0.8333, 0.2978], ["H", 0.5, 0.3333, 0.2978], ["H", 0.6667, 0.6667, 0.2978], ["H", 0.8333, 0.0, 0.2978], ["H", 0.6667, 0.1667, 0.2978], ["H", 0.8333, 0.5, 0.2978], ["H", 0.0, 0.8333, 0.2978], ["H", 0.0, 0.3333, 0.2978], ["Si", 0.0013, 0.5015, 0.9974], ["Si", 0.1808, 0.845, 0.9991], ["Si", 0.0061, 0.0027, 0.9982], ["Si", 0.188, 0.3341, 0.0034], ["Si", 0.3287, 0.6585, 0.9981], ["Si", 0.3334, 0.1898, 0.0049], ["Si", 0.4765, 0.4795, 0.0023], ["Si", 0.6629, 0.8297, 0.9953], ["Si", 0.4902, 0.0002, 0.9985], ["Si", 0.6599, 0.3356, 0.9993], ["Si", 0.8369, 0.6676, 0.9989], ["Si", 0.8386, 0.1678, 0.9947], ["C", 0.1669, 0.6693, 0.0109], ["C", 0.3357, 0.014, 0.0126], ["C", 0.1586, 0.1608, 0.0154], ["C", 0.3334, 0.506, 0.0155], ["C", 0.4972, 0.8335, 0.0099], ["C", 0.5055, 0.337, 0.0158], ["C", 0.6596, 0.6593, 0.0091], ["C", 0.833, 0.997, 0.0093], ["C", 0.6664, 0.167, 0.009], ["C", 0.8336, 0.4984, 0.011], ["C", 0.0048, 0.8352, 0.0107], ["C", 0.0089, 0.3352, 0.0093], ["Si", 0.1664, 0.6667, 0.0471], ["Si", 0.3339, 0.0021, 0.0483], ["Si", 0.1641, 0.1647, 0.0498], ["Si", 0.3335, 0.502, 0.0497], ["Si", 0.5001, 0.8336, 0.0466], ["Si", 0.5018, 0.3341, 0.05], ["Si", 0.6649, 0.6654, 0.0468], ["Si", 0.8328, 0.9994, 0.0462], ["Si", 0.6667, 0.166, 0.0464], ["Si", 0.8337, 0.4998, 0.0473], ["Si", 0.0012, 0.8337, 0.0472], ["Si", 0.0016, 0.3336, 0.0468], ["C", 0.1667, 0.5, 0.0599], ["C", 0.3333, 0.8333, 0.0599], ["C", 0.1667, 1.0, 0.0599], ["C", 0.3333, 0.3333, 0.0599], ["C", 0.5, 0.6667, 0.0599], ["C", 0.5, 0.1667, 0.0599], ["C", 0.6667, 0.5, 0.0599], ["C", 0.8333, 0.8333, 0.0599], ["C", 0.6667, 1.0, 0.0599], ["C", 0.8333, 0.3333, 0.0599], ["C", 0.0, 0.6667, 0.0599], ["C", 0.0, 0.1667, 0.0599], ["Si", 0.1667, 0.5, 0.0959], ["Si", 0.3333, 0.8333, 0.0959], ["Si", 0.1667, 1.0, 0.0959], ["Si", 0.3333, 0.3333, 0.0959], ["Si", 0.5, 0.6667, 0.0959], ["Si", 0.5, 0.1667, 0.0959], ["Si", 0.6667, 0.5, 0.0959], ["Si", 0.8333, 0.8333, 0.0959], ["Si", 0.6667, 1.0, 0.0959], ["Si", 0.8333, 0.3333, 0.0959], ["Si", 0.0, 0.6667, 0.0959], ["Si", 0.0, 0.1667, 0.0959], ["C", 0.1667, 0.6667, 0.108], ["C", 0.3333, 0.0, 0.108], ["C", 0.1667, 0.1667, 0.108], ["C", 0.3333, 0.5, 0.108], ["C", 0.5, 0.8333, 0.108], ["C", 0.5, 0.3333, 0.108], ["C", 0.6667, 0.6667, 0.108], ["C", 0.8333, 0.0, 0.108], ["C", 0.6667, 0.1667, 0.108], ["C", 0.8333, 0.5, 0.108], ["C", 0.0, 0.8333, 0.108], ["C", 0.0, 0.3333, 0.108], ["Si", 0.1667, 0.6667, 0.1439], ["Si", 0.3333, 0.0, 0.1439], ["Si", 0.1667, 0.1667, 0.1439], ["Si", 0.3333, 0.5, 0.1439], ["Si", 0.5, 0.8333, 0.1439], ["Si", 0.5, 0.3333, 0.1439], ["Si", 0.6667, 0.6667, 0.1439], ["Si", 0.8333, 0.0, 0.1439], ["Si", 0.6667, 0.1667, 0.1439], ["Si", 0.8333, 0.5, 0.1439], ["Si", 0.0, 0.8333, 0.1439], ["Si", 0.0, 0.3333, 0.1439], ["C", 1.0, 0.5, 0.1558], ["C", 0.1667, 0.8333, 0.1558], ["C", 0.0, 0.0, 0.1558], ["C", 0.1667, 0.3333, 0.1558], ["C", 0.3333, 0.6667, 0.1558], ["C", 0.3333, 0.1667, 0.1558], ["C", 0.5, 0.5, 0.1558], ["C", 0.6667, 0.8333, 0.1558], ["C", 0.5, 1.0, 0.1558], ["C", 0.6667, 0.3333, 0.1558], ["C", 0.8333, 0.6667, 0.1558], ["C", 0.8333, 0.1667, 0.1558], ["Si", 1.0, 0.5, 0.1919], ["Si", 0.1667, 0.8333, 0.1919], ["Si", 0.0, 0.0, 0.1919], ["Si", 0.1667, 0.3333, 0.1919], ["Si", 0.3333, 0.6667, 0.1919], ["Si", 0.3333, 0.1667, 0.1919], ["Si", 0.5, 0.5, 0.1919], ["Si", 0.6667, 0.8333, 0.1919], ["Si", 0.5, 1.0, 0.1919], ["Si", 0.6667, 0.3333, 0.1919], ["Si", 0.8333, 0.6667, 0.1919], ["Si", 0.8333, 0.1667, 0.1919], ["C", 0.1667, 0.6667, 0.2039], ["C", 0.3333, 0.0, 0.2039], ["C", 0.1667, 0.1667, 0.2039], ["C", 0.3333, 0.5, 0.2039], ["C", 0.5, 0.8333, 0.2039], ["C", 0.5, 0.3333, 0.2039], ["C", 0.6667, 0.6667, 0.2039], ["C", 0.8333, 0.0, 0.2039], ["C", 0.6667, 0.1667, 0.2039], ["C", 0.8333, 0.5, 0.2039], ["C", 0.0, 0.8333, 0.2039], ["C", 0.0, 0.3333, 0.2039], ["H", 0.1667, 0.6667, 0.2243], ["H", 0.3333, 0.0, 0.2243], ["H", 0.1667, 0.1667, 0.2243], ["H", 0.3333, 0.5, 0.2243], ["H", 0.5, 0.8333, 0.2243], ["H", 0.5, 0.3333, 0.2243], ["H", 0.6667, 0.6667, 0.2243], ["H", 0.8333, 0.0, 0.2243], ["H", 0.6667, 0.1667, 0.2243], ["H", 0.8333, 0.5, 0.2243], ["H", 0.0, 0.8333, 0.2243], ["H", 0.0, 0.3333, 0.2243], ["Sr", 0.7774, 0.589, 0.8173], ["Sr", 0.0961, 0.6974, 0.6961], ["O", 0.6587, 0.3127, 0.5534], ["Sr", 0.9372, 0.348, 0.8814], ["N", 0.6597, 0.8167, 0.9626], ["N", 0.5017, 0.9539, 0.61], ["O", 0.0559, 0.2564, 0.9069], ["O", 0.3701, 0.6869, 0.5544], ["Sr", 0.649, 0.4809, 0.5849], ["Sr", 0.0607, 0.3553, 0.7373], ["N", 0.8024, 0.5473, 0.9116], ["Sr", 0.3897, 0.2195, 0.823], ["O", 0.9549, 0.2615, 0.8405], ["Sr", 0.7023, 0.8111, 0.5734], ["N", 0.2507, 0.8841, 0.9673], ["N", 0.0019, 0.4197, 0.6847], ["Sr", 0.7652, 0.3173, 0.9392], ["O", 0.3316, 0.981, 0.804], ["O", 0.8603, 0.7864, 0.7241], ["Sr", 0.2668, 0.8956, 0.6396], ["N", 0.3311, 0.3305, 0.9797], ["Sr", 0.8614, 0.6477, 0.7581], ["Sr", 0.4866, 0.1556, 0.5845], ["Sr", 0.8843, 0.8578, 0.6794], ["O", 0.0108, 0.7392, 0.7977], ["O", 0.5498, 0.7658, 0.7057], ["N", 0.9085, 0.1825, 0.774], ["In", 0.401, 0.7036, 0.7367], ["N", 0.1913, 0.8478, 0.5578], ["O", 0.0916, 0.3161, 0.6116], ["In", 0.6666, 0.1344, 0.6342], ["O", 0.1755, 0.6476, 0.7374], ["O", 0.3362, 0.3423, 0.6684], ["Sr", 0.6194, 0.588, 0.7118], ["O", 0.3993, 0.207, 0.9076], ["O", 0.3385, 0.4792, 0.73], ["O", 0.1435, 0.9637, 0.6088], ["N", 0.956, 0.0082, 0.5549], ["Sr", 0.6064, 0.3809, 0.8817], ["Sr", 0.2819, 0.5178, 0.6847], ["In", 0.1324, 0.0088, 0.5715], ["O", 0.3767, 0.3949, 0.8524], ["N", 0.5131, 0.88, 0.7616], ["Sr", 0.7802, 0.9599, 0.7379], ["O", 0.6474, 0.4002, 0.7385], ["In", 0.8794, 0.7371, 0.8889], ["O", 0.1952, 0.6689, 0.6094], ["O", 0.6277, 0.9148, 0.8271], ["O", 0.8263, 0.6731, 0.5559], ["O", 0.271, 0.2676, 0.7889], ["Sr", 0.1911, 0.1876, 0.6309], ["Sr", 0.9404, 0.2489, 0.5749], ["O", 0.99, 0.4857, 0.5553], ["Sr", 0.1967, 0.3823, 0.8199], ["Sr", 0.3144, 0.131, 0.9494], ["O", 0.7009, 0.2171, 0.8941], ["Sr", 0.5385, 0.7825, 0.6381], ["N", 0.6536, 0.26, 0.8106], ["Sr", 0.2422, 0.7571, 0.783], ["N", 0.8551, 0.1838, 0.9631], ["O", 0.0113, 0.1301, 0.7092], ["Sr", 0.3256, 0.4713, 0.5868], ["O", 0.3285, 0.17, 0.5538], ["O", 0.3115, 0.7493, 0.6702], ["In", 0.8409, 0.2396, 0.8068], ["Sr", 0.1479, 0.8693, 0.838], ["Sr", 0.0185, 0.4545, 0.6342], ["O", 0.3519, 0.6403, 0.8107], ["Sr", 0.5616, 0.4082, 0.6457], ["O", 0.6191, 0.3443, 0.9694], ["N", 0.6658, 0.6604, 0.782], ["O", 0.1019, 0.0637, 0.8343], ["Sr", 0.1241, 0.3768, 0.949], ["O", 0.0506, 0.0299, 0.968], ["In", 0.4658, 0.8037, 0.9485], ["O", 0.9923, 0.4997, 0.9662], ["O", 0.5115, 0.5196, 0.5543], ["Sr", 0.0613, 0.0444, 0.7886], ["O", 0.166, 0.3372, 0.5539], ["N", 0.6666, 0.0003, 0.5423], ["Sr", 0.2416, 0.1541, 0.6989], ["N", 0.7508, 0.7009, 0.8557], ["Sr", 0.4695, 0.0265, 0.897], ["Sr", 0.868, 0.0077, 0.9385], ["Sr", 0.0342, 0.7031, 0.9415], ["O", 0.5527, 0.1803, 0.6641], ["O", 0.4199, 0.31, 0.6074], ["Sr", 0.4636, 0.4272, 0.7641], ["O", 0.1362, 0.9345, 0.6758], ["Sr", 0.5307, 0.9686, 0.6901], ["N", 0.3167, 0.6121, 0.9669], ["O", 0.7618, 0.3367, 0.6147], ["Sr", 0.2109, 0.2008, 0.8817], ["O", 0.7477, 0.5835, 0.6758], ["N", 0.4099, 0.9629, 0.9665], ["Sr", 0.7354, 0.3616, 0.6962], ["O", 0.3956, 0.0382, 0.8557], ["N", 0.7468, 0.0207, 0.6583], ["O", 0.8492, 0.6767, 0.9682], ["In", 0.3421, 0.8151, 0.5821], ["Sr", 0.5014, 0.6566, 0.8508], ["Sr", 0.6296, 0.5692, 0.9474], ["O", 0.7315, 0.1484, 0.7165], ["In", 0.5631, 0.7761, 0.7922], ["O", 0.6016, 0.6545, 0.6094], ["Sr", 0.8589, 0.9842, 0.8494], ["In", 0.5228, 0.0362, 0.8249], ["Sr", 0.0028, 0.6604, 0.5837], ["Sr", 0.6342, 0.1672, 0.7585], ["In", 0.8929, 0.1892, 0.6841]]}, "structure_after_r2scan": {"lattice_angstrom": [[9.228, 5.328, 0.0], [-9.228, 5.328, 0.0], [0.0, 0.0, 52.484]], "sites_fractional": [["Si", 0.9957, 0.4947, 0.5246], ["Si", 0.176, 0.8345, 0.5248], ["Si", 0.9932, 0.0016, 0.5234], ["Si", 0.1659, 0.3305, 0.5231], ["Si", 0.3358, 0.6647, 0.5229], ["Si", 0.3344, 0.169, 0.523], ["Si", 0.5011, 0.504, 0.5232], ["Si", 0.6655, 0.8549, 0.518], ["Si", 0.5212, 0.0012, 0.5201], ["Si", 0.6659, 0.3316, 0.5224], ["Si", 0.8345, 0.6703, 0.5241], ["Si", 0.8105, 0.1449, 0.5191], ["C", 0.1663, 0.663, 0.5122], ["C", 0.342, 0.002, 0.5121], ["C", 0.1659, 0.1648, 0.5107], ["C", 0.3325, 0.4987, 0.5107], ["C", 0.4907, 0.8266, 0.5075], ["C", 0.5007, 0.3364, 0.5109], ["C", 0.6684, 0.6762, 0.5119], ["C", 0.8379, 0.0005, 0.5067], ["C", 0.6659, 0.1731, 0.5072], ["C", 0.8328, 0.502, 0.5115], ["C", 0.0047, 0.8356, 0.5124], ["C", 0.9921, 0.325, 0.5122], ["Si", 0.1663, 0.6659, 0.4753], ["Si", 0.3356, 0.0003, 0.475], ["Si", 0.1665, 0.1661, 0.4748], ["Si", 0.3331, 0.4995, 0.4747], ["Si", 0.4973, 0.8314, 0.4727], ["Si", 0.4997, 0.3338, 0.4748], ["Si", 0.6672, 0.669, 0.4747], ["Si", 0.8353, 0.0003, 0.4723], ["Si", 0.6664, 0.1685, 0.4727], ["Si", 0.8336, 0.5007, 0.4751], ["Si", 0.0015, 0.8337, 0.4754], ["Si", 0.9976, 0.331, 0.475], ["C", 0.1667, 0.5, 0.4623], ["C", 0.3333, 0.8333, 0.4623], ["C", 0.1667, 1.0, 0.4623], ["C", 0.3333, 0.3333, 0.4623], ["C", 0.5, 0.6667, 0.4623], ["C", 0.5, 0.1667, 0.4623], ["C", 0.6667, 0.5, 0.4623], ["C", 0.8333, 0.8333, 0.4623], ["C", 0.6667, 1.0, 0.4623], ["C", 0.8333, 0.3333, 0.4623], ["C", 0.0, 0.6667, 0.4623], ["C", 0.0, 0.1667, 0.4623], ["Si", 0.1667, 0.5, 0.4262], ["Si", 0.3333, 0.8333, 0.4262], ["Si", 0.1667, 1.0, 0.4262], ["Si", 0.3333, 0.3333, 0.4262], ["Si", 0.5, 0.6667, 0.4262], ["Si", 0.5, 0.1667, 0.4262], ["Si", 0.6667, 0.5, 0.4262], ["Si", 0.8333, 0.8333, 0.4262], ["Si", 0.6667, 1.0, 0.4262], ["Si", 0.8333, 0.3333, 0.4262], ["Si", 0.0, 0.6667, 0.4262], ["Si", 0.0, 0.1667, 0.4262], ["C", 0.1667, 0.6667, 0.4142], ["C", 0.3333, 0.0, 0.4142], ["C", 0.1667, 0.1667, 0.4142], ["C", 0.3333, 0.5, 0.4142], ["C", 0.5, 0.8333, 0.4142], ["C", 0.5, 0.3333, 0.4142], ["C", 0.6667, 0.6667, 0.4142], ["C", 0.8333, 0.0, 0.4142], ["C", 0.6667, 0.1667, 0.4142], ["C", 0.8333, 0.5, 0.4142], ["C", 0.0, 0.8333, 0.4142], ["C", 0.0, 0.3333, 0.4142], ["Si", 0.1667, 0.6667, 0.3782], ["Si", 0.3333, 0.0, 0.3782], ["Si", 0.1667, 0.1667, 0.3782], ["Si", 0.3333, 0.5, 0.3782], ["Si", 0.5, 0.8333, 0.3782], ["Si", 0.5, 0.3333, 0.3782], ["Si", 0.6667, 0.6667, 0.3782], ["Si", 0.8333, 0.0, 0.3782], ["Si", 0.6667, 0.1667, 0.3782], ["Si", 0.8333, 0.5, 0.3782], ["Si", 0.0, 0.8333, 0.3782], ["Si", 0.0, 0.3333, 0.3782], ["C", 1.0, 0.5, 0.3663], ["C", 0.1667, 0.8333, 0.3663], ["C", 0.0, 0.0, 0.3663], ["C", 0.1667, 0.3333, 0.3663], ["C", 0.3333, 0.6667, 0.3663], ["C", 0.3333, 0.1667, 0.3663], ["C", 0.5, 0.5, 0.3663], ["C", 0.6667, 0.8333, 0.3663], ["C", 0.5, 1.0, 0.3663], ["C", 0.6667, 0.3333, 0.3663], ["C", 0.8333, 0.6667, 0.3663], ["C", 0.8333, 0.1667, 0.3663], ["Si", 1.0, 0.5, 0.3302], ["Si", 0.1667, 0.8333, 0.3302], ["Si", 0.0, 0.0, 0.3302], ["Si", 0.1667, 0.3333, 0.3302], ["Si", 0.3333, 0.6667, 0.3302], ["Si", 0.3333, 0.1667, 0.3302], ["Si", 0.5, 0.5, 0.3302], ["Si", 0.6667, 0.8333, 0.3302], ["Si", 0.5, 1.0, 0.3302], ["Si", 0.6667, 0.3333, 0.3302], ["Si", 0.8333, 0.6667, 0.3302], ["Si", 0.8333, 0.1667, 0.3302], ["C", 0.1667, 0.6667, 0.3182], ["C", 0.3333, 0.0, 0.3182], ["C", 0.1667, 0.1667, 0.3182], ["C", 0.3333, 0.5, 0.3182], ["C", 0.5, 0.8333, 0.3182], ["C", 0.5, 0.3333, 0.3182], ["C", 0.6667, 0.6667, 0.3182], ["C", 0.8333, 0.0, 0.3182], ["C", 0.6667, 0.1667, 0.3182], ["C", 0.8333, 0.5, 0.3182], ["C", 0.0, 0.8333, 0.3182], ["C", 0.0, 0.3333, 0.3182], ["H", 0.1667, 0.6667, 0.2978], ["H", 0.3333, 0.0, 0.2978], ["H", 0.1667, 0.1667, 0.2978], ["H", 0.3333, 0.5, 0.2978], ["H", 0.5, 0.8333, 0.2978], ["H", 0.5, 0.3333, 0.2978], ["H", 0.6667, 0.6667, 0.2978], ["H", 0.8333, 0.0, 0.2978], ["H", 0.6667, 0.1667, 0.2978], ["H", 0.8333, 0.5, 0.2978], ["H", 0.0, 0.8333, 0.2978], ["H", 0.0, 0.3333, 0.2978], ["Si", 0.9973, 0.4986, 0.9977], ["Si", 0.1762, 0.84, 0.0016], ["Si", 0.0069, 0.0009, 0.9986], ["Si", 0.1858, 0.3338, 0.0033], ["Si", 0.328, 0.6587, 0.9978], ["Si", 0.3328, 0.1894, 0.0045], ["Si", 0.4766, 0.4793, 0.0027], ["Si", 0.6609, 0.8291, 0.9956], ["Si", 0.4922, 0.9983, 0.0003], ["Si", 0.658, 0.3332, 0.9995], ["Si", 0.8357, 0.6674, 0.9996], ["Si", 0.8396, 0.1665, 0.9949], ["C", 0.1654, 0.6662, 0.0109], ["C", 0.3346, 0.0118, 0.0127], ["C", 0.1586, 0.1606, 0.0151], ["C", 0.3325, 0.5061, 0.0151], ["C", 0.4959, 0.8313, 0.0102], ["C", 0.5041, 0.3352, 0.0157], ["C", 0.6594, 0.6595, 0.0094], ["C", 0.8333, 0.9961, 0.0091], ["C", 0.6669, 0.1664, 0.009], ["C", 0.8313, 0.4973, 0.0111], ["C", 0.0036, 0.8343, 0.0114], ["C", 0.0069, 0.3346, 0.0095], ["Si", 0.166, 0.666, 0.0474], ["Si", 0.3336, 0.0027, 0.0486], ["Si", 0.164, 0.1647, 0.0497], ["Si", 0.3334, 0.5021, 0.0496], ["Si", 0.4998, 0.8329, 0.0469], ["Si", 0.5016, 0.3338, 0.05], ["Si", 0.6643, 0.6646, 0.047], ["Si", 0.833, 0.9991, 0.0463], ["Si", 0.667, 0.1659, 0.0467], ["Si", 0.833, 0.4992, 0.0473], ["Si", 0.0007, 0.8334, 0.0477], ["Si", 0.0017, 0.3333, 0.0469], ["C", 0.1667, 0.5, 0.0599], ["C", 0.3333, 0.8333, 0.0599], ["C", 0.1667, 1.0, 0.0599], ["C", 0.3333, 0.3333, 0.0599], ["C", 0.5, 0.6667, 0.0599], ["C", 0.5, 0.1667, 0.0599], ["C", 0.6667, 0.5, 0.0599], ["C", 0.8333, 0.8333, 0.0599], ["C", 0.6667, 1.0, 0.0599], ["C", 0.8333, 0.3333, 0.0599], ["C", 0.0, 0.6667, 0.0599], ["C", 0.0, 0.1667, 0.0599], ["Si", 0.1667, 0.5, 0.0959], ["Si", 0.3333, 0.8333, 0.0959], ["Si", 0.1667, 1.0, 0.0959], ["Si", 0.3333, 0.3333, 0.0959], ["Si", 0.5, 0.6667, 0.0959], ["Si", 0.5, 0.1667, 0.0959], ["Si", 0.6667, 0.5, 0.0959], ["Si", 0.8333, 0.8333, 0.0959], ["Si", 0.6667, 1.0, 0.0959], ["Si", 0.8333, 0.3333, 0.0959], ["Si", 0.0, 0.6667, 0.0959], ["Si", 0.0, 0.1667, 0.0959], ["C", 0.1667, 0.6667, 0.108], ["C", 0.3333, 0.0, 0.108], ["C", 0.1667, 0.1667, 0.108], ["C", 0.3333, 0.5, 0.108], ["C", 0.5, 0.8333, 0.108], ["C", 0.5, 0.3333, 0.108], ["C", 0.6667, 0.6667, 0.108], ["C", 0.8333, 0.0, 0.108], ["C", 0.6667, 0.1667, 0.108], ["C", 0.8333, 0.5, 0.108], ["C", 0.0, 0.8333, 0.108], ["C", 0.0, 0.3333, 0.108], ["Si", 0.1667, 0.6667, 0.1439], ["Si", 0.3333, 0.0, 0.1439], ["Si", 0.1667, 0.1667, 0.1439], ["Si", 0.3333, 0.5, 0.1439], ["Si", 0.5, 0.8333, 0.1439], ["Si", 0.5, 0.3333, 0.1439], ["Si", 0.6667, 0.6667, 0.1439], ["Si", 0.8333, 0.0, 0.1439], ["Si", 0.6667, 0.1667, 0.1439], ["Si", 0.8333, 0.5, 0.1439], ["Si", 0.0, 0.8333, 0.1439], ["Si", 0.0, 0.3333, 0.1439], ["C", 1.0, 0.5, 0.1558], ["C", 0.1667, 0.8333, 0.1558], ["C", 0.0, 0.0, 0.1558], ["C", 0.1667, 0.3333, 0.1558], ["C", 0.3333, 0.6667, 0.1558], ["C", 0.3333, 0.1667, 0.1558], ["C", 0.5, 0.5, 0.1558], ["C", 0.6667, 0.8333, 0.1558], ["C", 0.5, 1.0, 0.1558], ["C", 0.6667, 0.3333, 0.1558], ["C", 0.8333, 0.6667, 0.1558], ["C", 0.8333, 0.1667, 0.1558], ["Si", 1.0, 0.5, 0.1919], ["Si", 0.1667, 0.8333, 0.1919], ["Si", 0.0, 0.0, 0.1919], ["Si", 0.1667, 0.3333, 0.1919], ["Si", 0.3333, 0.6667, 0.1919], ["Si", 0.3333, 0.1667, 0.1919], ["Si", 0.5, 0.5, 0.1919], ["Si", 0.6667, 0.8333, 0.1919], ["Si", 0.5, 1.0, 0.1919], ["Si", 0.6667, 0.3333, 0.1919], ["Si", 0.8333, 0.6667, 0.1919], ["Si", 0.8333, 0.1667, 0.1919], ["C", 0.1667, 0.6667, 0.2039], ["C", 0.3333, 0.0, 0.2039], ["C", 0.1667, 0.1667, 0.2039], ["C", 0.3333, 0.5, 0.2039], ["C", 0.5, 0.8333, 0.2039], ["C", 0.5, 0.3333, 0.2039], ["C", 0.6667, 0.6667, 0.2039], ["C", 0.8333, 0.0, 0.2039], ["C", 0.6667, 0.1667, 0.2039], ["C", 0.8333, 0.5, 0.2039], ["C", 0.0, 0.8333, 0.2039], ["C", 0.0, 0.3333, 0.2039], ["H", 0.1667, 0.6667, 0.2243], ["H", 0.3333, 0.0, 0.2243], ["H", 0.1667, 0.1667, 0.2243], ["H", 0.3333, 0.5, 0.2243], ["H", 0.5, 0.8333, 0.2243], ["H", 0.5, 0.3333, 0.2243], ["H", 0.6667, 0.6667, 0.2243], ["H", 0.8333, 0.0, 0.2243], ["H", 0.6667, 0.1667, 0.2243], ["H", 0.8333, 0.5, 0.2243], ["H", 0.0, 0.8333, 0.2243], ["H", 0.0, 0.3333, 0.2243], ["Sr", 0.7741, 0.5218, 0.8171], ["Sr", 0.0862, 0.6551, 0.6942], ["O", 0.661, 0.3046, 0.5529], ["Sr", 0.9168, 0.2833, 0.8779], ["N", 0.6517, 0.8148, 0.9631], ["N", 0.4938, 0.9294, 0.6102], ["O", 0.0488, 0.2271, 0.9076], ["O", 0.3706, 0.6799, 0.5543], ["Sr", 0.6453, 0.4686, 0.5824], ["Sr", 0.0597, 0.3157, 0.7349], ["N", 0.7907, 0.548, 0.9154], ["Sr", 0.397, 0.1719, 0.8248], ["O", 0.9396, 0.1878, 0.8385], ["Sr", 0.6995, 0.8013, 0.5723], ["N", 0.2637, 0.8864, 0.9672], ["N", 0.0006, 0.3798, 0.685], ["Sr", 0.7645, 0.3114, 0.9393], ["O", 0.3195, 0.9263, 0.7998], ["O", 0.8392, 0.7478, 0.7256], ["Sr", 0.2626, 0.8717, 0.6388], ["N", 0.3318, 0.332, 0.9797], ["Sr", 0.8428, 0.5974, 0.7571], ["Sr", 0.4899, 0.1366, 0.582], ["Sr", 0.8929, 0.8311, 0.6807], ["O", 0.0046, 0.6841, 0.7969], ["O", 0.5235, 0.7085, 0.7006], ["N", 0.9533, 0.1384, 0.775], ["In", 0.3947, 0.6611, 0.7335], ["N", 0.1932, 0.8442, 0.5581], ["O", 0.0997, 0.3073, 0.6122], ["In", 0.6583, 0.1012, 0.6338], ["O", 0.1714, 0.606, 0.7354], ["O", 0.3578, 0.3229, 0.6681], ["Sr", 0.6121, 0.5464, 0.7081], ["O", 0.38, 0.1761, 0.905], ["O", 0.3311, 0.4359, 0.7284], ["O", 0.1417, 0.9509, 0.6089], ["N", 0.9553, 0.0045, 0.5555], ["Sr", 0.6012, 0.3795, 0.8844], ["Sr", 0.2815, 0.4859, 0.682], ["In", 0.133, 0.0023, 0.5711], ["O", 0.3614, 0.3441, 0.8507], ["N", 0.5111, 0.8303, 0.7597], ["Sr", 0.7914, 0.9394, 0.7393], ["O", 0.6333, 0.3568, 0.7367], ["In", 0.873, 0.7147, 0.8877], ["O", 0.1854, 0.6539, 0.6093], ["O", 0.614, 0.8495, 0.8229], ["O", 0.8254, 0.6689, 0.5556], ["O", 0.2951, 0.2082, 0.788], ["Sr", 0.2041, 0.1785, 0.6293], ["Sr", 0.9432, 0.242, 0.5739], ["O", 0.99, 0.4833, 0.5556], ["Sr", 0.18, 0.3061, 0.8146], ["Sr", 0.3045, 0.1369, 0.9472], ["O", 0.6931, 0.2161, 0.8944], ["Sr", 0.5336, 0.755, 0.6374], ["N", 0.6516, 0.1945, 0.8058], ["Sr", 0.2272, 0.6918, 0.7809], ["N", 0.8611, 0.1814, 0.9632], ["O", 0.0119, 0.0905, 0.7067], ["Sr", 0.3273, 0.4639, 0.5854], ["O", 0.3294, 0.1676, 0.5543], ["O", 0.2994, 0.7127, 0.6684], ["In", 0.8378, 0.1746, 0.8026], ["Sr", 0.1507, 0.8149, 0.8369], ["Sr", 0.0149, 0.4366, 0.6338], ["O", 0.3359, 0.5706, 0.806], ["Sr", 0.5797, 0.3806, 0.6438], ["O", 0.6149, 0.3347, 0.9693], ["N", 0.656, 0.5951, 0.7855], ["O", 0.1124, 0.0127, 0.8317], ["Sr", 0.1197, 0.3761, 0.9482], ["O", 0.0556, 0.0196, 0.9681], ["In", 0.4641, 0.7723, 0.9415], ["O", 0.9867, 0.496, 0.9664], ["O", 0.5119, 0.5172, 0.554], ["Sr", 0.0988, 0.9801, 0.7858], ["O", 0.1661, 0.3337, 0.5537], ["N", 0.6667, 0.0001, 0.5421], ["Sr", 0.254, 0.1305, 0.6972], ["N", 0.7393, 0.6372, 0.8546], ["Sr", 0.467, 0.0095, 0.8948], ["Sr", 0.8663, 0.9983, 0.9391], ["Sr", 0.0259, 0.6971, 0.942], ["O", 0.5475, 0.1445, 0.6651], ["O", 0.4286, 0.2916, 0.6072], ["Sr", 0.4562, 0.3864, 0.7624], ["O", 0.1407, 0.8998, 0.6782], ["Sr", 0.524, 0.9295, 0.6894], ["N", 0.3086, 0.6196, 0.9662], ["O", 0.7569, 0.3095, 0.6174], ["Sr", 0.188, 0.1603, 0.8791], ["O", 0.7743, 0.5542, 0.6764], ["N", 0.4025, 0.9595, 0.9671], ["Sr", 0.7326, 0.32, 0.6957], ["O", 0.3985, 0.9696, 0.8521], ["N", 0.7408, 0.9878, 0.6582], ["O", 0.8503, 0.6808, 0.969], ["In", 0.333, 0.798, 0.5815], ["Sr", 0.4891, 0.6008, 0.846], ["Sr", 0.6304, 0.5663, 0.949], ["O", 0.726, 0.1092, 0.7177], ["In", 0.5507, 0.7129, 0.7887], ["O", 0.6042, 0.6386, 0.6089], ["Sr", 0.8556, 0.9171, 0.8398], ["In", 0.5136, 0.9726, 0.8194], ["Sr", 0.9985, 0.6583, 0.5832], ["Sr", 0.5949, 0.1161, 0.7568], ["In", 0.8915, 0.1526, 0.6824]]}, "definitions": "The barrier for holes is the channel's valence edge less the insulator's, and that for electrons is the insulator's conduction edge less the channel's. By our own rule, the glass's valence edge passes over one filled level for every 20 anions, which in oxides usually puts it 0.2 to 0.7 eV under the highest, and with nitrogen can put it further. Its conduction edge passes over up to as many empty levels that are spread over fewer than ten atoms.", "notes_on_the_results": {"why_null": "Most of this design's stacks have no gap, so charge can cross their interfaces and pin the line-up. The mean barriers are left null, as are those of each stack with no gap."}, "run_times": ["r²SCAN and HSE06 on the channel's crystal (8 atoms): 8 s on 16 vCPUs (Intel Xeon).", "melt, quench and vibrations of the glass with PET-MAD, 6 runs (106 atoms): 1,932 to 2,002 s each on 4 vCPUs (AMD EPYC).", "r²SCAN relaxation of the glass in the DFT code, 4 runs (106 atoms): 454 to 1,324 s each on 16 vCPUs (Intel Xeon).", "levels of the glass in the DFT code, once with HSE06 and twice with dielectric-dependent PBE0, 4 runs (106 atoms): 477 to 804 s each on 16 vCPUs (Intel Xeon).", "r²SCAN relaxation of the glass in the DFT code, with no result, 2 runs: 532 to 666 s each on 16 vCPUs (Intel Xeon).", "melt and quench of the insulator on the channel with PET-MAD, 10 runs (278 atoms): 475 to 4,343 s each on 16 vCPUs (AMD EPYC, Intel Xeon).", "r²SCAN relaxation of the stack in the DFT code, 10 runs (374 atoms): 410 to 1,245 s each on 16 vCPUs (Intel Xeon)."]}